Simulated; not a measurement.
{"formula": "Sr3Mg9Zn2", "space_group": "Immm", "property": "plasma frequency and Fermi velocity", "method": {"name": "r²SCAN", "program": "The DFT code and BoltzTraP2 26.3.1", "known_error": "In our tests on 28 metals, its plasma frequencies missed the measured ones by 13% in the median and were mostly too high, most of all in the magnets Fe and FeSn, at 1.7 and 2.6 times the measured."}, "notes": ["BoltzTraP2 interpolated the bands from 1642 irreducible k-points. The sums over the Fermi surface are at 300 K, without spin–orbit coupling. The plasma frequency is Drude's, unscreened. All electrons are taken to have one mean free path λ, which isn't calculated. Correlations that make electrons heavier are left out."], "structure": {"cell": {"a": 4.884, "b": 11.095, "c": 14.249}, "sites": [["Sr", "2a", 0, 0, 0], ["Sr", "4i", 0, 0, 0.3163], ["Mg", "2d", 0.5, 0, 0.5], ["Mg", "8l", 0, 0.2796, 0.1102], ["Mg", "8l", 0, 0.3508, 0.3253], ["Zn", "4h", 0, 0.2186, 0.5]], "relaxed_in": "r²SCAN", "starting_structure": "a calculated one from the Alexandria database"}, "values": {"plasma_frequency_eV": 4.03, "rms_fermi_velocity_1e5_m_per_s": 5.73, "resistivity_times_mean_free_path_1e-16_ohm_m2": 18.6, "lowest_plasma_frequency_eV": 3.58, "highest_plasma_frequency_eV": 4.44, "resistivity_times_mean_free_path_along_best_axis_1e-16_ohm_m2": 15.9, "resistivity_times_mean_free_path_along_worst_axis_1e-16_ohm_m2": 21.9}, "ground_state": {"method": "r²SCAN", "program": "dft", "energy_above_hull_meV_per_atom": 83, "magnetic_order": "none"}, "notes_on_the_results": {"notes": ["The plasma frequency is 4.44 eV along a, 4.01 along c and 3.58 along b, with a root mean square of 4.03. On their own k-mesh, these sums have 0.52 states per eV and atom at the Fermi level.", "The resistivity times λ is 15.9 × 10⁻¹⁶ Ω m² along a, 18.9 along c and 21.9 along b, with a harmonic mean of 18.6."]}, "run_times": {"this_property": ["r²SCAN single point with band energies, 9 runs (14 atoms, 135 k-points): from 22 s (bands at 54 k-points) to 73 s (bands at 320 k-points) on 16 vCPUs (Intel Xeon), summing to 6.8 min.", "BoltzTraP2, band interpolation and Boltzmann transport, 5 runs (14 atoms, 10 bands): from 4 s (54 irreducible k-points) to 18 s (1,642 irreducible k-points) on 4 vCPUs (AMD EPYC), summing to 44 s.", "Together these used 1.9 vCPU-hours."]}}